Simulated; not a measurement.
{"formula": "Ba2Pt4AgZn3", "space_group": "P-4m2", "property": "Bader charges", "method": {"name": "r²SCAN, with Bader's analysis of the density", "program": "our DFT code", "known_error": "In our tests on over 100 crystals, our DFT code's and VASP's mean charges of an element differed by 0.01 e in the median, and by about 0.3 e at most, in perchlorates, where our DFT code's match a calculation with all the electrons."}, "notes": ["Sites are numbered by element in the order of the structure's list, and are given only where an element's atoms differ by 0.05 e or more.", "A Bader charge is not an oxidation state: in a salt it's usually smaller, and in an alloy it also counts how the atoms share the space.", "Our own script averages the atoms' charges, and gives any maximum of the density on a bond between two like atoms of a non-metal or metalloid to those atoms.", "Electrons between the atoms, as in an electride, count as an atom's unless the density has a maximum there.", "The values leave out spin–orbit coupling."], "values": {"mean_charges_e": {"Ba": 1.32, "Pt": -0.94, "Ag": -0.03, "Zn": 0.38}, "charges_of_unlike_sites_e": {"Pt1": -0.78, "Pt2": -0.79, "Pt3": -1.09}, "mean_basin_volumes_Å3": {"Ba": 23.9, "Pt": 24.9, "Ag": 19.5, "Zn": 14.2}}, "structure": {"cell": {"a": 4.368, "c": 10.981}, "sites": [["Ba", "2g", 0, 0.5, 0.2458], ["Pt", "1a", 0, 0, 0], ["Pt", "1b", 0.5, 0.5, 0], ["Pt", "2g", 0, 0.5, 0.6479], ["Ag", "1c", 0.5, 0.5, 0.5], ["Zn", "1d", 0, 0, 0.5], ["Zn", "2g", 0, 0.5, 0.8791]], "relaxed_in": "r²SCAN", "starting_structure": "a calculated one from the Alexandria database"}, "ground_state": {"method": "r²SCAN", "program": "our DFT code", "energy_above_hull_meV_per_atom": 89, "magnetic_order": "none"}, "run_times": {"this_property": ["Our DFT code, r²SCAN single point with Bader charges (10 atoms, 384 k-points): 60 s on 4 vCPUs (Intel Xeon)."]}}